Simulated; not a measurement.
{"formula": "Mg3CdTe4", "space_group": "P-43m", "property": "point defect", "of": {"defect": "Cd on Mg's site"}, "method": {"name": "r²SCAN+rVV10 supercell at one k-point, searched from several starting structures in PBEsol, corrected for its size, and set against HSE06's band edges, with the energies of the states that are stable or nearly so from a larger supercell of 96 atoms", "program": "VASP 6.6.1, with our DFT code for the band edges and the permittivity, and pydefect 0.10.1 for the correction", "known_error": "This sort of defect wasn't checked systematically, but donors' levels deeper than 0.1 eV were 0.4 eV from measured ones on average, and anion vacancies' 0.6 eV; formation energies were 0.5 eV off for Schottky and Frenkel pairs, nearly all in halides, and a like calculation of neutral oxygen vacancies was 0.8 eV off; those tests had no larger supercell."}, "notes": ["Charges from +2 to −2 were calculated, in a supercell of 48 atoms whose images lie 11.2 Å apart. There, at one mean-value k-point, away from Γ, VASP relaxed 15 defect structures with PBEsol, and then, with r²SCAN+rVV10, the best at each charge that the defect held. A relaxation stops, often at its first step in the second functional, once it is predicted to gain under 4 meV more in the first or 8 meV in the second, and that gain is counted. One that runs out of steps may have up to 50 meV left. The size correction (after Kumagai and Oba) uses a static permittivity of 7.9.", "An electron that might trap itself beside it wasn't sought. Only the nearest neighbours are listed, so longer bonds may be left out. HSE06 often makes so wide a gap too narrow, by a few tenths of an eV or, in the widest, by over 2 eV, so levels may lie further from one edge or both than is given, and one just inside the true gap may be missed. The edges' error also passes into the formation energies of charged states, and of those with a shallow or localised carrier.", "The remaining notes are on the crystal's structure and ground state.", "The gap in r²SCAN+rVV10 is typically 20 to 30% too narrow, by our tests.", "With spin–orbit coupling a gap in r²SCAN+rVV10 is usually too narrow, so it needn't be nearer the real one than the gap without."], "values": {"host_band_gap_eV": 2.75, "stable_charges": [0], "transition_levels": [], "formation_energy_with_fermi_level_at_valence_band_top_eV": {"+2": 0.61, "0": 0.01}, "formation_energy_with_fermi_level_in_mid_gap_eV": 0.01, "growth_for_these_energies": {"favours_the_defect": "most", "chemical_potentials_from_elements_at_0_K_eV": {"Cd": -0.94, "Mg": -1.97}, "in_equilibrium_with": ["solid CdTe from the Materials Project"]}}, "structure": {"cell": {"a": 6.458}, "sites": [["Mg", "3c", 0, 0.5, 0.5], ["Cd", "1a", 0, 0, 0], ["Te", "4e", 0.253, 0.253, 0.253]], "relaxed_in": "r²SCAN+rVV10", "starting_structure": "an ordered model of a disordered alloy, made by putting other elements into a structure from the Materials Project or the Crystallography Open Database and relaxing it with the learned potential PET-OMat"}, "ground_state": {"method": "r²SCAN+rVV10", "program": "our DFT code", "energy_above_hull_meV_per_atom": 2, "magnetic_order": "none"}, "notes_on_the_results": {"notes": ["Aligned by the mean electrostatic potential, HSE06's valence-band top lies 0.26 eV below r²SCAN+rVV10's, and its conduction-band bottom 0.10 eV above r²SCAN+rVV10's, whose gap is 2.40 eV with the supercell's settings. These values leave out spin–orbit coupling, which narrows the ground state's gap by 0.26 eV. Unless it is said below, a deep level stays put while those edges move, so its depth changes by that edge's shift.", "With r²SCAN+rVV10, VASP also relaxed the states that are stable or nearly so in a larger supercell, of 96 atoms whose images lie 15.8 Å apart, and corrected them likewise. That changed their energies by 0.00 eV at 0. The results include those changes, while the structures and any other state's energy are the first cell's. Counting from the valence-band top, the first cell alone gave no level in the gap.", "The defect is neutral at every Fermi level, with no level in the gap. No positive state was found to be stable in the gap (though the crossing (+2/0) lies only 0.30 eV inside the valence band).", "At a charge of 0, it has 4 Te at 2.81 Å, where Mg had 4 Te at 2.79 Å.", "At a charge of +2 it or the atoms near it can rearrange, but the best such structure that was found misses being stable by 0.60 eV where it comes nearest: it has 4 Te at 2.71 to 2.98 Å, where Mg had 4 Te at 2.79 Å, and lies 0.7 Å off the site, and 2 Te atoms have moved 0.8 to 0.9 Å off their sites.", "These energies put the crystal 2 meV per atom above its competing phases of other formulas, which is within the functional's error, so it is taken as level with them, which narrows the chemical potentials' range or fixes them."]}, "run_times": {"this_property": ["Our DFT code, r²SCAN single point, 2 runs (8 atoms): 12 s (32 k-points) and 12 s (128 k-points) on 4 vCPUs (Intel Xeon).", "Our DFT code, r²SCAN single point with band energies, 3 runs (8 atoms): from 7 s (5×5×5 k-mesh, bands at 4 k-points) to 13 s (32 k-points, bands at 19 k-points) on 4 vCPUs (Intel Xeon), summing to 28 s.", "Our DFT code, HSE06 single point (8 atoms, 32 k-points): 16 s on 16 vCPUs (AMD EPYC).", "Our DFT code, r²SCAN DFPT Γ-point phonons, permittivity and Born charges with their ground state (8 atoms, 54 k-points, further k-points of its own for the field's response): 99 s on 4 vCPUs (Intel Xeon 6975P-C).", "pydefect, finite-size charge corrections, 15 runs: 2 to 3 s each on 4 vCPUs (AMD EPYC), summing to 38 s.", "Its runs, timed or not, include those on the perfect crystal, and any on an element, but not those behind its hull of competing phases."]}}